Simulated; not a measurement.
{"formula": "Ag2HfTe3", "space_group": "P2_1/m", "property": "Bader charges", "method": {"name": "r²SCAN+rVV10, with Bader's analysis of the density", "program": "our DFT code", "known_error": "In our tests on over 100 crystals, our DFT code's and VASP's mean charges of an element differed by 0.01 e in the median, and by about 0.3 e at most, in perchlorates, where our DFT code's match a calculation with all the electrons."}, "notes": ["Sites are numbered by element in the order of the structure's list, and are given only where an element's atoms differ by 0.05 e or more.", "A Bader charge is not an oxidation state: in a salt it's usually smaller, and in an alloy it also counts how the atoms share the space.", "Our own script averages the atoms' charges, and gives any maximum of the density on a bond between two like atoms of a non-metal or metalloid to those atoms.", "The values leave out spin–orbit coupling.", "The remaining notes are on the crystal's structure and ground state.", "r²SCAN+rVV10 puts Cu's and Ag's filled d levels too high, so such a compound's gap is typically 0.6 to 1.1 eV too narrow, and can close."], "caution": "The crystal's structure or ground state is in some doubt; see the notes after the results.", "values": {"mean_charges_e": {"Ag": 0.0, "Hf": 1.76, "Te": -0.59}, "charges_of_unlike_sites_e": {"Te1": -0.49, "Te2": -0.6, "Te3": -0.66}, "mean_basin_volumes_Å3": {"Ag": 20.7, "Hf": 15.3, "Te": 38.0}}, "structure": {"cell": {"a": 7.805, "b": 4.068, "c": 10.898, "beta": 99.81}, "sites": [["Ag", "2e", 0.0631, 0.25, 0.4263], ["Ag", "2e", 0.5958, 0.25, 0.0776], ["Hf", "2e", 0.2349, 0.25, 0.7121], ["Te", "2e", 0.5786, 0.25, 0.8136], ["Te", "2e", 0.7003, 0.25, 0.4719], ["Te", "2e", 0.9502, 0.25, 0.169]], "relaxed_in": "r²SCAN+rVV10", "starting_structure": "a calculated one from the Alexandria database"}, "ground_state": {"method": "r²SCAN+rVV10", "program": "our DFT code", "energy_above_hull_meV_per_atom": 60, "magnetic_order": "none"}, "notes_on_the_results": {"notes": ["The remaining notes are on the crystal's structure and ground state.", "Another structure of this formula, one built by analogy with a form of Cu₂HfTe₃, in space group C2/m, lies 37 meV per atom below the crystal."]}, "run_times": {"this_property": ["Our DFT code, r²SCAN+rVV10 single point with Bader charges (12 atoms, 120 k-points): 19 s on 16 vCPUs (AMD EPYC)."]}}